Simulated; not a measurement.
{"formula": "Mo5Al22", "space_group": "Fdd2", "property": "surface energy and work function", "of": {"face": "(0 1 0)", "terminations": ["Al, with Al at 0.71 Å and Mo at 1.42 Å beneath it as cut", "Al, with Al at 0.56 Å and Al at 1.48 Å beneath it as cut"]}, "method": {"name": "r²SCAN on a slab", "program": "dft", "known_error": "In our r²SCAN tests, work functions were 0.2 eV too low on average and up to 0.7 (37 faces of 16 crystals), and five elements' mean surface energies within 21% of measurement; compounds' are untested."}, "notes": ["The surface stress is rough: in our test on one face of a metal, it went from 0.8 to 1.9 N/m with the mesh and the thickness.", "The cut breaks 44.6 Al–Al (2.65 to 3.03 Å) and 13.4 Mo–Al (2.72 to 2.85 Å) bonds per nm², for the two new faces together.", "The slab's two sides differ, so its energy and stress are their means, and any pair of numbers is in the order of the terminations.", "The slab is bare and stoichiometric. A learned potential (PET-OMat) chose its cut and starting positions, from which r²SCAN relaxed it, with its middle held. A reconstruction may have been missed, and no other thickness was tried."], "structure": {"cell": {"a": 9.146, "b": 73.176, "c": 4.901}, "sites": [["Mo", "8a", 0, 0, 0], ["Mo", "16b", 0.0327, 0.141, 0.7692], ["Mo", "16b", 0.1082, 0.3048, 0.7514], ["Al", "16b", 0.0032, 0.3415, 0.7565], ["Al", "16b", 0.0157, 0.1041, 0.8211], ["Al", "16b", 0.0221, 0.2411, 0.5784], ["Al", "16b", 0.0292, 0.4162, 0.8404], ["Al", "16b", 0.04, 0.0188, 0.4983], ["Al", "16b", 0.0409, 0.1221, 0.2988], ["Al", "16b", 0.0688, 0.3242, 0.2455], ["Al", "16b", 0.0727, 0.2222, 0.0924], ["Al", "16b", 0.0849, 0.4354, 0.328], ["Al", "16b", 0.1022, 0.0367, 0.0005], ["Al", "16b", 0.1203, 0.203, 0.5793]], "relaxed_in": "r²SCAN", "starting_structure": "a calculated one from the Materials Project", "slab": {"atoms": 54, "thickness_A": 36.6, "surface_cell": {"a": 4.9, "b": 5.19, "gamma": 118.2}}}, "values": {"mean_surface_energy_J_per_m2": 1.43, "work_function_eV": [4.07, 4.16], "mean_tensile_surface_stress_averaged_over_directions_N_per_m": 0.9, "outer_atoms_move_out_from_slab_middle_A": [{"Al": -0.29}, {"Al": -0.29}]}, "ground_state": {"method": "r²SCAN", "program": "dft", "energy_above_hull_meV_per_atom": 7, "magnetic_order": "none"}, "notes_on_the_results": {"notes": ["Another cut of this face gives 1.51 J/m², as the mean of its two sides."]}, "run_times": {"this_property": ["The learned potential PET-OMat, first guess at the structure, which DFT may not use (54 atoms): 13 s on 4 vCPUs (AMD EPYC).", "The learned potential PET-OMat, screening and relaxations of candidate slabs, 6 runs: from 8 s (at most 112 atoms) to 6.7 min (at most 200 atoms, 9 faces) on 16 vCPUs, summing to 14 min.", "r²SCAN relaxation in a fixed cell, 2 runs (54 atoms, 56 k-points, cell with vacuum): 30 s (5 steps) and 36 s (6 steps) on one H100 GPU.", "r²SCAN relaxation in a fixed cell, 4 runs (162 atoms, 8 k-points, cell with vacuum): from 35 min to 75 min (both of those: 6 steps) on 16 vCPUs, summing to 4.0 h.", "r²SCAN single point, 4 runs (54 atoms): from 3.3 min (132 k-points, cell with vacuum) to 8.6 min (360 k-points) on 16 vCPUs, summing to 23 min.", "r²SCAN single point (54 atoms, 132 k-points, cell with vacuum): 15 s on one H100 GPU.", "r²SCAN single point, 4 runs (162 atoms, 24 k-points, cell with vacuum): 12 to 14 min each on 32 vCPUs, summing to 53 min.", "Together these used 102 vCPU-hours and 81 s of an H100.", "These runs were for 6 cuts of its faces together."]}}